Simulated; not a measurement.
{"formula": "Ba3Sn2O7", "space_group": "Cmmm", "property": "orbital make-up of the electronic states", "method": {"name": "r²SCAN+rVV10, with Löwdin's projections of the states", "program": "our DFT code", "known_error": "In our tests on 61 crystals, our DFT code and VASP agreed within 0.05 eV on a centre and 1 point on a share nine times in ten, but another choice of orbitals often changes a share by 10 to 60% of itself, and typically moves a centre by 0.1 eV, or by 0.3 for an early metal's d and 0.7 for a metal's p."}, "notes": ["Our DFT code projects the states on free atoms' orbitals, made orthogonal by Löwdin's method, and our own script averages over energy, so counts and shares are approximate.", "A shell's centre is the mean energy of the middle 80% of its filled states, over all its element's atoms, and its marks are the means around their 10% and 90% points. Its count includes its share of the bonds, so a formally empty shell has one too.", "What a shell has below the lowest energy that is counted, as in the 2s bands of N, O and F, is left out, so its count can be short.", "Energies are from the valence-band top, and states are counted down to −12 eV, or −17 for Ba 5p and Sn 5s. A shell may have gaps between its marks, so its centre is a mean and needn't be a level. Weight in a distant band can pull a mark far out, and the centre too.", "The shares of the highest filled and the lowest empty state are means over any states that are degenerate with them. Those within 0.3 eV can differ, since a flatter band nearby can outweigh that state.", "The rest of the states lies in shells that aren't named, such as most elements' outer s, or in no orbital, as between the atoms. At the lowest empty state it is so large that the named shells are a poor description. Most metals' empty p shells aren't projected on, so their neighbours' counts and shares take in part of that weight.", "The empty d shell of Ba is projected on for the shares, and not for the counts.", "The d shell of Ba is wide enough to take in part of the neighbours' states, so its weight in the filled states can be too high.", "These states are calculated without spin–orbit coupling, which would split Ba 5p and Sn 5p.", "The remaining notes are on the crystal's structure and ground state.", "The gap in r²SCAN+rVV10 is typically 20 to 30% too narrow, by our tests."], "caution": "The crystal's structure or ground state is in some doubt; see the notes after the results.", "structure": {"cell": {"a": 4.158, "b": 21.885, "c": 4.052}, "sites": [["Ba", "2a", 0, 0, 0], ["Ba", "4i", 0, 0.1825, 0], ["Sn", "4j", 0, 0.4049, 0.5], ["O", "2c", 0.5, 0, 0.5], ["O", "4i", 0, 0.4058, 0], ["O", "4j", 0, 0.0937, 0.5], ["O", "4j", 0, 0.3114, 0.5]], "relaxed_in": "r²SCAN+rVV10", "starting_structure": "a calculated one from the Alexandria database"}, "values": {"filled_shells": {"Ba 5p": {"electrons_per_atom": 5.9, "centre_eV": -10.83, "lower_mark_eV": -11.6, "upper_mark_eV": -9.9}, "Sn 5s": {"electrons_per_atom": 0.6, "centre_eV": -6.58, "lower_mark_eV": -9.1, "upper_mark_eV": -3.5}, "Sn 5p": {"electrons_per_atom": 0.9, "centre_eV": -3.88, "lower_mark_eV": -7.1, "upper_mark_eV": -1.7}, "O 2p": {"electrons_per_atom": 5.2, "centre_eV": -1.67, "lower_mark_eV": -4.8, "upper_mark_eV": -0.4}}, "shares_within_0.3_eV_of_the_valence_band_top_percent": {"O 2p": 94, "Ba 5d": 3, "the rest": 3}, "shares_within_0.3_eV_of_the_conduction_band_bottom_percent": {"Sn 5s": 44, "O 2p": 17, "Sn 5p": 2, "Ba 5d": 1, "the rest": 36}, "shares_of_the_highest_filled_state_percent": {"O 2p": 96, "Sn 5p": 1, "Ba 5d": 1, "the rest": 3}, "shares_of_the_lowest_empty_state_percent": {"Sn 5s": 43, "O 2p": 14, "Sn 5p": 2, "Ba 5d": 1, "the rest": 40}}, "ground_state": {"method": "r²SCAN+rVV10", "program": "our DFT code", "energy_above_hull_meV_per_atom": 81, "magnetic_order": "none"}, "notes_on_the_results": {"notes": ["The highest energy at which Ba 5p holds most of the states is −10.18 eV, and the next band begins 1.65 eV above that.", "The remaining notes are on the crystal's structure and ground state.", "The crystal lies 81 meV per atom above another structure of this formula, one from the Materials Project in space group I4/mmm."]}, "run_times": {"this_property": ["Our DFT code, r²SCAN+rVV10 single point with density of states, 2 runs (12 atoms, 6×6×6 k-mesh, 14×14×14 k-mesh for the density of states): 34 to 37 s each on 16 vCPUs (AMD EPYC).", "Of these, the runs added for the analysis of the shells (methods run: r²SCAN+rVV10) used 9.1 vCPU-minutes.", "Of these, the runs added for the analysis of the band edges (methods run: r²SCAN+rVV10) used 9.9 vCPU-minutes.", "A calculation may also rest on runs that weren't added for it."]}}